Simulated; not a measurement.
{"series": "The 180° wall on (100), in BaTiO₃, a bulk crystal with a and b held at SrTiO₃'s measured lattice constant (doi:10.1007/s002690000103) and c relaxed, as in an epitaxial film, with a defect at (0.5, 0.5, 0) of the non-polar parent's cell, in a supercell of 180 sites", "what_changes": "the defect", "about": "These values are gathered from the members' own records, and the series may have further members that aren't given here. A pair of members is compared in the methods that have both. The methods disagree on it if two put it in opposite orders, each by more than any stated margin, and it's otherwise too close to tell if one is within that margin. Signs are counted likewise. A percentage is null where the mean size is within the margin. Agreement between methods doesn't show that they're right.", "quantities": [{"quantity": "the defect's binding energy to the wall, in eV", "methods_and_checks": ["Plane-wave PAW DFT at 0 K in the DFT code. The structures are r²SCAN+rVV10's, and the other methods are single points on those. No measured binding energy was found. In cells of 1.5 to 2.25 times the area, those of 54 cases in wurtzites changed on average by 7% of their mean size (one more took another form), three in PbTiO₃ by 27% and nine in HfO₂ by 23%."], "members": [{"member": "F in place of O, with a charge of +1", "note": "Deep in A the defect shifted 1 of the rows beside it by over a third of a reversal. Deep in B the defect shifted 1 of the rows beside it by over a third of a reversal. ", "r²SCAN+rVV10": 0.031, "r²SCAN": 0.031, "PBEsol": 0.032, "LDA": 0.034, "HSE06": 0.033}, {"member": "N in place of O, with a charge of −1", "r²SCAN+rVV10": 0.008, "r²SCAN": 0.008, "PBEsol": 0.009, "LDA": 0.01, "HSE06": 0.006}, {"member": "a proton bound to O, with a charge of +1", "r²SCAN+rVV10": 0.03, "r²SCAN": 0.03, "PBEsol": 0.029, "LDA": 0.03, "HSE06": 0.031}, {"member": "a vacancy of O, with a charge of +2", "note": "Deep in A the defect shifted 1 of the rows beside it by over a third of a reversal. Deep in B the defect shifted 1 of the rows beside it by over a third of a reversal. ", "r²SCAN+rVV10": 0.033, "r²SCAN": 0.033, "PBEsol": 0.036, "LDA": 0.038, "HSE06": 0.035}], "agreement": {"margin": 0.02, "all methods": {"on_each_member's_sign": {"agree": 3, "disagree": 0, "too_close_to_tell": 1}, "on_each_pair's_order": {"agree": 2, "disagree": 0, "too_close_to_tell": 4}}, "r²SCAN against r²SCAN+rVV10": {"on_each_member's_sign": {"agree": 3, "disagree": 0, "too_close_to_tell": 1}, "on_each_pair's_order": {"agree": 3, "disagree": 0, "too_close_to_tell": 3}, "mean_difference": 0.0, "mean_absolute_difference_as_percent_of_the_mean_size": 0.0, "mean_absolute_difference_in_changes_between_members_as_percent_of_their_mean_size": null}, "PBEsol against r²SCAN+rVV10": {"on_each_member's_sign": {"agree": 3, "disagree": 0, "too_close_to_tell": 1}, "on_each_pair's_order": {"agree": 2, "disagree": 0, "too_close_to_tell": 4}, "mean_difference": 0.001, "mean_absolute_difference_as_percent_of_the_mean_size": 5.9, "mean_absolute_difference_in_changes_between_members_as_percent_of_their_mean_size": null}, "LDA against r²SCAN+rVV10": {"on_each_member's_sign": {"agree": 3, "disagree": 0, "too_close_to_tell": 1}, "on_each_pair's_order": {"agree": 2, "disagree": 0, "too_close_to_tell": 4}, "mean_difference": 0.0025, "mean_absolute_difference_as_percent_of_the_mean_size": 9.8, "mean_absolute_difference_in_changes_between_members_as_percent_of_their_mean_size": null}, "HSE06 against r²SCAN+rVV10": {"on_each_member's_sign": {"agree": 3, "disagree": 0, "too_close_to_tell": 1}, "on_each_pair's_order": {"agree": 3, "disagree": 0, "too_close_to_tell": 3}, "mean_difference": 0.00075, "mean_absolute_difference_as_percent_of_the_mean_size": 6.9, "mean_absolute_difference_in_changes_between_members_as_percent_of_their_mean_size": null}}}, {"quantity": "the barrier of the step through the defect, as the mean of its two directions, less the clean wall's, in eV", "methods_and_checks": ["Plane-wave PAW DFT at 0 K in the DFT code. The structures are r²SCAN+rVV10's, and the other methods are single points on those. These barriers are for a periodic cell, and none has been checked against a measurement. In AlN eight defects' effects on one changed by 100% of their mean size, on average, in a cell of twice the area. The wall was held flat, so that all the rows of atoms in one plane reverse together. A wall that moves row by row meets lower barriers."], "members": [{"member": "F in place of O, with a charge of +1", "note": "Deep in A the defect shifted 1 of the rows beside it by over a third of a reversal. Deep in B the defect shifted 1 of the rows beside it by over a third of a reversal. ", "r²SCAN+rVV10": -0.164, "r²SCAN": -0.172, "PBEsol": -0.17, "LDA": -0.191, "HSE06": -0.223}, {"member": "N in place of O, with a charge of −1", "r²SCAN+rVV10": -0.039, "r²SCAN": -0.04, "PBEsol": -0.057, "LDA": -0.058, "HSE06": -0.022}, {"member": "a proton bound to O, with a charge of +1", "r²SCAN+rVV10": -0.152, "r²SCAN": -0.169, "PBEsol": -0.161, "LDA": -0.202, "HSE06": -0.267}, {"member": "a vacancy of O, with a charge of +2", "note": "Deep in A the defect shifted 1 of the rows beside it by over a third of a reversal. Deep in B the defect shifted 1 of the rows beside it by over a third of a reversal. ", "r²SCAN+rVV10": -0.162, "r²SCAN": -0.169, "PBEsol": -0.166, "LDA": -0.186, "HSE06": -0.219}], "agreement": {"margin": 0.02, "all methods": {"on_each_member's_sign": {"agree": 4, "disagree": 0}, "on_each_pair's_order": {"agree": 3, "disagree": 0, "too_close_to_tell": 3}}, "r²SCAN against r²SCAN+rVV10": {"on_each_member's_sign": {"agree": 4, "disagree": 0}, "on_each_pair's_order": {"agree": 3, "disagree": 0, "too_close_to_tell": 3}, "mean_difference": -0.00825, "mean_absolute_difference_as_percent_of_the_mean_size": 6.4, "mean_absolute_difference_in_changes_between_members_as_percent_of_their_mean_size": 12.7}, "PBEsol against r²SCAN+rVV10": {"on_each_member's_sign": {"agree": 4, "disagree": 0}, "on_each_pair's_order": {"agree": 3, "disagree": 0, "too_close_to_tell": 3}, "mean_difference": -0.00925, "mean_absolute_difference_as_percent_of_the_mean_size": 7.2, "mean_absolute_difference_in_changes_between_members_as_percent_of_their_mean_size": 11.7}, "LDA against r²SCAN+rVV10": {"on_each_member's_sign": {"agree": 4, "disagree": 0}, "on_each_pair's_order": {"agree": 3, "disagree": 0, "too_close_to_tell": 3}, "mean_difference": -0.03, "mean_absolute_difference_as_percent_of_the_mean_size": 23.2, "mean_absolute_difference_in_changes_between_members_as_percent_of_their_mean_size": 24.9}, "HSE06 against r²SCAN+rVV10": {"on_each_member's_sign": {"agree": 4, "disagree": 0}, "on_each_pair's_order": {"agree": 3, "disagree": 0, "too_close_to_tell": 3}, "mean_difference": -0.0535, "mean_absolute_difference_as_percent_of_the_mean_size": 48.0, "mean_absolute_difference_in_changes_between_members_as_percent_of_their_mean_size": 103.4}}}, {"quantity": "the highest climb to pass the defect, in the harder direction, less the clean wall's barrier, in eV", "methods_and_checks": ["Plane-wave PAW DFT at 0 K in the DFT code. The structures are r²SCAN+rVV10's, and the other methods are single points on those. These barriers are for a periodic cell, and none has been checked against a measurement. In AlN eight defects' effects on one changed by 100% of their mean size, on average, in a cell of twice the area. The wall was held flat, so that all the rows of atoms in one plane reverse together. A wall that moves row by row meets lower barriers."], "members": [{"member": "F in place of O, with a charge of +1", "note": "Deep in A the defect shifted 1 of the rows beside it by over a third of a reversal. Deep in B the defect shifted 1 of the rows beside it by over a third of a reversal. ", "r²SCAN+rVV10": 0.031, "r²SCAN": 0.031, "PBEsol": 0.033, "LDA": 0.034, "HSE06": 0.033}, {"member": "N in place of O, with a charge of −1", "r²SCAN+rVV10": 0.008, "r²SCAN": 0.008, "PBEsol": 0.01, "LDA": 0.011, "HSE06": 0.007}, {"member": "a proton bound to O, with a charge of +1", "r²SCAN+rVV10": 0.03, "r²SCAN": 0.03, "PBEsol": 0.03, "LDA": 0.031, "HSE06": 0.032}, {"member": "a vacancy of O, with a charge of +2", "note": "Deep in A the defect shifted 1 of the rows beside it by over a third of a reversal. Deep in B the defect shifted 1 of the rows beside it by over a third of a reversal. ", "r²SCAN+rVV10": 0.033, "r²SCAN": 0.034, "PBEsol": 0.037, "LDA": 0.039, "HSE06": 0.036}], "agreement": {"margin": 0.02, "all methods": {"on_each_member's_sign": {"agree": 3, "disagree": 0, "too_close_to_tell": 1}, "on_each_pair's_order": {"agree": 2, "disagree": 0, "too_close_to_tell": 4}}, "r²SCAN against r²SCAN+rVV10": {"on_each_member's_sign": {"agree": 3, "disagree": 0, "too_close_to_tell": 1}, "on_each_pair's_order": {"agree": 3, "disagree": 0, "too_close_to_tell": 3}, "mean_difference": 0.00025, "mean_absolute_difference_as_percent_of_the_mean_size": 1.0, "mean_absolute_difference_in_changes_between_members_as_percent_of_their_mean_size": null}, "PBEsol against r²SCAN+rVV10": {"on_each_member's_sign": {"agree": 3, "disagree": 0, "too_close_to_tell": 1}, "on_each_pair's_order": {"agree": 2, "disagree": 0, "too_close_to_tell": 4}, "mean_difference": 0.002, "mean_absolute_difference_as_percent_of_the_mean_size": 7.8, "mean_absolute_difference_in_changes_between_members_as_percent_of_their_mean_size": null}, "LDA against r²SCAN+rVV10": {"on_each_member's_sign": {"agree": 3, "disagree": 0, "too_close_to_tell": 1}, "on_each_pair's_order": {"agree": 2, "disagree": 0, "too_close_to_tell": 4}, "mean_difference": 0.00325, "mean_absolute_difference_as_percent_of_the_mean_size": 12.7, "mean_absolute_difference_in_changes_between_members_as_percent_of_their_mean_size": null}, "HSE06 against r²SCAN+rVV10": {"on_each_member's_sign": {"agree": 3, "disagree": 0, "too_close_to_tell": 1}, "on_each_pair's_order": {"agree": 3, "disagree": 0, "too_close_to_tell": 3}, "mean_difference": 0.0015, "mean_absolute_difference_as_percent_of_the_mean_size": 7.8, "mean_absolute_difference_in_changes_between_members_as_percent_of_their_mean_size": null}}}]}